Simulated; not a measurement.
{"formula": "C10H11AuIN3", "space_group": "P-1", "property": "refractive index and optical absorption", "method": {"name": "r²SCAN+rVV10 by independent particles, moved to HSE06's gap, without excitons, local fields, phonons or spin–orbit coupling", "program": "dft", "known_error": "In our tests on 54 crystals with direct gaps over 1.2 eV, it missed the refractive index measured below the gap by 3% on average, while Abbe numbers were about a quarter too high, and absorption near the edge was often only half the measured."}, "notes": ["Local fields would lower the index and the absorption most for light polarised perpendicular to its chains. If p, d or f levels of Au and I form a band edge, spin–orbit coupling mixes them, which can shrink the spread between polarisations.", "The onsets share the error of HSE06's gap. In our tests on 150 semiconductors to which it gave 1 to 4 eV, HSE06 missed the measured gap by 0.3 eV on average, and was up to about 1 eV too narrow in ionic ones.", "Coordinates of k are in the reciprocal axes of the conventional cell.", "The remaining notes are on the crystal's structure and ground state.", "In our tests on compounds of Rh, Ir, Pd, Pt or Au with oxygen or a halogen, the gap in r²SCAN+rVV10 was typically 30 to 50% narrower than HSE06's, which may itself be too wide.", "With spin–orbit coupling a gap in r²SCAN+rVV10 is usually too narrow, so it needn't be nearer the real one than the gap without."], "caution": "Some of these results are doubtful; see the notes after them.", "values": {"refractive_index_at_long_wavelengths": 1.9, "electronic_permittivity": 3.62, "refractive_index_at_589_nm": 1.97, "refractive_index_at_589_nm_by_polarisation": {"at 17° from b": 1.88, "at 25° from a": 2.01, "at 12° from c": 2.03}, "birefringence_at_long_wavelengths": 0.135, "birefringence_at_589_nm": 0.143, "abbe_number": 15, "onset_of_direct_absorption_at_1_per_μm_eV": 3.3, "onset_above_band_gap_eV": 0.0, "onset_of_direct_absorption_at_10_per_μm_eV": 3.32, "direct_absorption_at_589_nm_per_μm": 0, "efficiency_of_an_ideal_solar_cell_0.5_μm_thick_by_direct_absorption_percent": 2.3}, "structure": {"cell": {"a": 6.399, "b": 8.626, "c": 11.606, "alpha": 68.6, "beta": 86.08, "gamma": 73.08}, "sites": [["Au", "1a", 0, 0, 0], ["Au", "1d", 0.5, 0, 0], ["C", "2i", 0.0368, 0.28, 0.514], ["C", "2i", 0.0922, 0.1452, 0.361], ["C", "2i", 0.1024, 0.5811, 0.2149], ["C", "2i", 0.1231, 0.7595, 0.993], ["C", "2i", 0.1313, 0.7918, 0.6703], ["C", "2i", 0.1751, 0.1796, 0.4536], ["C", "2i", 0.1857, 0.6563, 0.5172], ["C", "2i", 0.2214, 0.8307, 0.7697], ["C", "2i", 0.2695, 0.6937, 0.6082], ["C", "2i", 0.2671, 0.5345, 0.9355], ["N", "2i", 0.1518, 0.6071, 0.0871], ["N", "2i", 0.1983, 0.7115, 0.8949], ["N", "2i", 0.2403, 0.466, 0.0538], ["H", "2i", -0.0221, 0.513, 0.2432], ["H", "2i", 0.0442, 0.7082, 0.2228], ["H", "2i", 0.1038, 0.3073, 0.5854], ["H", "2i", 0.1354, 0.961, 0.7678], ["H", "2i", 0.2, 0.0675, 0.3135], ["H", "2i", 0.2505, 0.505, 0.2728], ["H", "2i", 0.2943, 0.5785, 0.4702], ["H", "2i", 0.3484, 0.1283, 0.4794], ["H", "2i", 0.3362, 0.4602, 0.8773], ["H", "2i", 0.395, 0.8221, 0.7587], ["H", "2i", 0.4437, 0.6463, 0.6311], ["I", "2i", 0.4923, 0.1858, 0.7682]], "relaxed_in": "r²SCAN+rVV10", "starting_structure": "a measured one from the Crystallography Open Database"}, "ground_state": {"method": "r²SCAN+rVV10", "program": "dft", "energy_above_hull_meV_per_atom": 226, "magnetic_order": "none"}, "notes_on_the_results": {"notes": ["Every transition is moved up by 0.68 eV, which makes the least direct gap 3.30 eV, as in HSE06. That is also its band gap.", "The transition across r²SCAN+rVV10's least direct gap, at the zone-boundary point k = (0, 0.5, 0), is allowed: its Kane energy 2|p|²/m is 2.32 eV, as a mean over polarisations.", "Some polarisation reaches 1 per μm at 3.30 eV, and at 4.49 eV all of them do, a spread of 1.19 eV. The first polarisation lies along a and the last at 17° from b, 84° apart.", "Up to 10 eV, the mean ε₂, smoothed by 0.1 eV, has peaks of 1.6 at 3.4 eV, 0.77 at 4.1 eV and 5.7 at 6.1 eV.", "Spin–orbit coupling, which is left out, narrows the least direct gap by 0.18 eV, and may move the onsets by as much.", "The remaining notes are on the crystal's structure and ground state.", "Its volume ends 6% smaller than in the measured structure from which it began. The calculation leaves out thermal and zero-point expansion."]}, "run_times": {"this_property": ["HSE06 single point with band energies (52 atoms, 24 k-points, bands at 4 k-points): 25 s on 32 vCPUs (AMD EPYC).", "r²SCAN+rVV10 single point with independent-particle optics (52 atoms, 36 k-points, 18-point k-mesh for the optics, 235 bands, k·p interpolation between the k-points): 47 s on 16 vCPUs (Intel Xeon).", "r²SCAN+rVV10 single point with independent-particle optics (52 atoms, 36 k-points, 1 k-point for the optics, 75 empty bands): 32 s on 16 vCPUs (Intel Xeon).", "Together these used 34 vCPU-minutes."]}}